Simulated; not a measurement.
{"material": "amorphous SiO₂/largely crystalline HfO₂ with an oxide layer of 50% Bi and 50% La", "family": "dipole layers between amorphous silica and largely crystalline hafnia", "design": {"dopant": "La", "codopant": "Bi", "share": 50}, "added_cations_1e14_per_cm2": {"Bi": 3.63, "La": 3.63}, "method": "Learned potentials made this structure. NEP89 quenched the two films, and PET-MAD relaxed them, and then, with every mass set to 25 u, melted the middle of the stack at 5000 K, held it at 3200 K for 4.5 ps, cooled it to 1400 K in 9 ps and then to 100 K, and relaxed it. r²SCAN at 500 eV (PAW, Γ point, dipole correction) then relaxed it for up to 12 steps, towards 0.12 eV/Å. Atoms tagged 0 stayed where the potentials put them, and those tagged 2 moved as one body. The undoped stacks' and crystalline oxides' values were calculated beforehand in the DFT code, with the same PAW files. A threshold shift is the vacuum step of a blank, which is the same stack with a layer of HfO₂, less this stack's.", "check_against_measurements": "This method missed its check: for six elements, differences between mean shifts were 0.32 V off, where 0.25 was allowed and predicting no change gives 0.44. That supports a large change's direction, and not its size. The other quantities are unchecked. No measured shift was compared for Bi.", "limits": "There is no silicon channel, gate metal or fixed charge, and the layer was put at the interface by hand. The potentials have no explicit long-range electrostatics. PET-MAD's energies favour large dipoles more than r²SCAN's do, so it probably exaggerates differences between layers. The slab's free faces can set its gap. The melt's height is fixed by an assumed volume for each oxide, which the added thickness mostly repeats.", "note": "This is one small glass. Its step scatters from glass to glass by 0.6 to 1.2 V, depending on the layer, so only the mean of many is a prediction. A state's shares are as the DFT code divides it among the atoms, and another division would give other shares.", "zero_of_the_shifts": "The blank only adds HfO₂ to HfO₂, which should shift nothing, yet its vacuum step lies 0.26 ± 0.05 V from that of the stack with no layer, for an unknown cause. So the zero of these shifts is unsure by about that much, and those from the blank were mostly more negative than the measured ones.", "threshold_shift_of_all_cells_V": {"mean": -0.727, "standard_error": 0.077, "cells": 128, "mean_from_the_stack_with_no_layer": -0.463}, "r2SCAN": {"vacuum_step_hafnia_less_silica_eV": -0.202, "slab_gap_eV": 3.633, "highest_filled_state_shares": {"O": 0.91, "Si": 0.0, "Hf": 0.04, "Bi": 0.0, "La": 0.05}, "lowest_empty_state_shares": {"O": 0.43, "Si": 0.02, "Hf": 0.03, "Bi": 0.41, "La": 0.1}, "threshold_shift_V": -1.693, "largest_force_left_eV_per_angstrom": 0.849, "dopants": {"Bi": {"effective_coordination_number": 3.55, "oxygen_bond_angstrom": 2.154, "share_of_its_oxygens_on_Si": 0.69, "share_of_its_oxygens_on_Hf": 0.44}, "La": {"effective_coordination_number": 5.29, "oxygen_bond_angstrom": 2.388, "share_of_its_oxygens_on_Si": 0.42, "share_of_its_oxygens_on_Hf": 0.58}}, "Si_O_Si_bridges": 39, "oxygens_on_one_Si": 18, "O_O_bonds": 0}, "structure_from_the_learned_potentials": {"cell_angstrom": [10.5, 10.5, 30.0], "elements": "O O O O Si Si O Si Si Si Si O O Si O O O O Si O O O Si O O O Si Si O Si Si Si Si O O O O Si O O O Si O Si O O O O Si O O O O O O Si Si O Si O O O O O Si O O O O Si O O Hf O O O O O O O O O O O O O O Hf O Hf O Hf O O Hf O O O O O Hf Hf O Hf O O O O O Hf O Hf Hf Hf O Hf O Hf O Hf O O O O O O Hf Hf Hf O Hf O O O Hf Hf Hf O O O O Hf Hf O Bi O O O O La La O La O Bi Bi Bi O O O O O La O", "tags": "11100110101111110100100100100100010101110111101110000011010011101010010111211112112221122211221212112121222222211222121212121112221211212112111211111111111111111111", "positions_angstrom": [[1.542, 3.74, 11.242], [0.25, 4.669, 15.478], [1.197, 2.884, 13.662], [1.158, 9.436, 7.488], [10.282, 9.322, 8.294], [3.827, 6.834, 12.923], [3.728, 8.89, 16.305], [3.871, 9.848, 6.802], [0.692, 2.643, 12.145], [7.702, 5.45, 6.753], [4.041, 0.091, 9.678], [4.094, 6.936, 11.256], [0.898, 6.275, 10.94], [0.918, 3.139, 15.306], [4.11, 0.234, 14.577], [5.834, 7.115, 15.558], [6.388, 6.367, 6.554], [5.455, 10.094, 10.301], [8.786, 3.986, 9.147], [4.925, 8.612, 6.632], [10.263, 4.416, 9.493], [4.45, 1.598, 9.123], [5.206, 7.167, 7.315], [6.631, 4.633, 15.223], [5.641, 7.363, 8.88], [8.546, 9.056, 5.714], [8.077, 2.535, 11.643], [4.771, 2.083, 7.61], [7.656, 3.997, 6.019], [1.159, 4.932, 10.126], [1.164, 9.407, 5.876], [3.706, 4.853, 8.21], [9.131, 0.048, 6.117], [4.744, 5.006, 9.526], [3.899, 6.18, 7.275], [7.863, 3.475, 10.342], [9.299, 10.493, 7.747], [5.204, 1.289, 14.081], [1.793, 9.405, 14.732], [2.408, 6.206, 13.371], [9.624, 7.906, 7.833], [6.359, 0.037, 11.596], [10.37, 7.658, 13.874], [7.125, 6.218, 15.235], [4.795, 5.636, 13.429], [0.422, 7.996, 5.468], [2.805, 10.388, 10.696], [6.567, 6.177, 11.087], [5.267, 6.472, 10.192], [3.931, 3.467, 7.378], [6.352, 2.299, 7.478], [4.395, 0.877, 6.567], [0.125, 0.099, 5.41], [2.744, 9.601, 5.617], [8.338, 6.292, 16.314], [1.204, 10.23, 11.001], [9.46, 7.758, 6.198], [0.94, 9.339, 12.291], [7.792, 2.586, 6.824], [8.871, 6.288, 5.978], [7.08, 3.172, 12.716], [5.357, 0.999, 12.446], [9.576, 2.858, 12.177], [8.246, 1.367, 5.835], [3.415, 9.294, 14.789], [8.867, 2.793, 8.036], [6.648, 1.247, 14.811], [2.251, 5.004, 8.909], [7.91, 5.144, 8.359], [0.432, 9.191, 13.852], [3.472, 9.816, 8.39], [0.223, 9.616, 9.835], [4.343, 0.546, 20.444], [6.794, 9.186, 12.342], [1.54, 9.469, 24.587], [0.497, 9.228, 20.064], [0.547, 6.962, 17.858], [5.728, 5.582, 17.697], [7.679, 2.439, 17.049], [6.783, 5.971, 24.589], [7.211, 9.607, 17.294], [3.216, 7.724, 18.904], [1.855, 7.719, 22.77], [9.598, 9.474, 24.537], [9.594, 5.978, 24.544], [8.465, 2.605, 20.784], [0.47, 2.447, 20.385], [5.635, 0.721, 24.158], [4.385, 4.228, 22.577], [8.227, 5.975, 23.068], [6.205, 3.901, 19.659], [4.706, 7.381, 17.2], [4.385, 0.722, 22.572], [7.11, 4.223, 22.774], [6.998, 5.966, 19.199], [7.11, 0.723, 22.773], [5.668, 6.104, 20.704], [4.341, 5.981, 24.535], [3.162, 0.358, 18.804], [3.152, 6.115, 16.924], [5.639, 4.223, 24.161], [7.166, 9.476, 19.232], [7.109, 7.723, 22.776], [4.463, 4.342, 20.491], [1.858, 0.721, 22.77], [9.637, 0.723, 22.583], [9.597, 2.473, 24.538], [6.784, 9.473, 24.59], [1.855, 4.225, 22.764], [2.973, 9.471, 23.054], [4.342, 9.474, 24.527], [9.987, 0.616, 20.312], [4.488, 7.82, 20.521], [0.392, 0.721, 24.164], [9.636, 4.225, 22.585], [5.634, 7.722, 24.162], [3.562, 2.459, 20.849], [0.393, 4.222, 24.165], [8.332, 7.653, 19.086], [0.39, 7.72, 24.168], [8.479, 5.873, 20.965], [1.539, 5.968, 24.588], [5.812, 7.847, 18.854], [1.54, 2.475, 24.581], [8.567, 9.477, 20.949], [5.943, 1.079, 19.317], [7.362, 2.422, 19.01], [2.975, 5.973, 23.056], [8.225, 9.473, 23.066], [4.342, 2.474, 24.526], [9.891, 4.251, 20.383], [6.784, 2.472, 24.585], [5.698, 9.471, 20.701], [10.332, 2.138, 15.895], [8.227, 2.472, 23.064], [9.751, 7.647, 20.497], [2.974, 2.474, 23.052], [0.365, 0.627, 18.337], [7.74, 6.524, 13.756], [9.637, 7.72, 22.584], [3.148, 5.975, 20.856], [2.094, 5.939, 18.905], [9.942, 5.504, 17.185], [4.384, 7.721, 22.574], [1.734, 9.374, 18.179], [4.579, 2.788, 14.099], [3.193, 9.424, 21.02], [0.659, 4.39, 18.479], [0.822, 1.248, 11.386], [8.945, 0.212, 16.525], [1.922, 2.378, 18.453], [3.959, 8.298, 13.599], [5.027, 3.862, 12.125], [8.656, 4.638, 18.687], [7.955, 2.984, 15.003], [7.993, 7.529, 12.02], [0.441, 5.855, 13.083], [9.764, 10.11, 14.39], [2.319, 3.093, 16.106], [3.343, 4.304, 18.824], [7.672, 0.995, 11.272], [0.527, 6.038, 20.406], [4.325, 4.419, 15.988], [8.486, 0.639, 19.016]]}, "structure_after_r2SCAN": {"cell_angstrom": [10.5, 10.5, 30.0], "elements": "O O O O Si Si O Si Si Si Si O O Si O O O O Si O O O Si O O O Si Si O Si Si Si Si O O O O Si O O O Si O Si O O O O Si O O O O O O Si Si O Si O O O O O Si O O O O Si O O Hf O O O O O O O O O O O O O O Hf O Hf O Hf O O Hf O O O O O Hf Hf O Hf O O O O O Hf O Hf Hf Hf O Hf O Hf O Hf O O O O O O Hf Hf Hf O Hf O O O Hf Hf Hf O O O O Hf Hf O Bi O O O O La La O La O Bi Bi Bi O O O O O La O", "tags": "11100110101111110100100100100100010101110111101110000011010011101010010111211112112221122211221212112121222222211222121212121112221211212112111211111111111111111111", "positions_angstrom": [[1.536, 3.681, 11.208], [0.945, 4.535, 15.324], [1.268, 2.555, 13.566], [1.158, 9.436, 7.488], [10.282, 9.322, 8.294], [3.898, 6.813, 12.879], [4.101, 8.649, 16.139], [3.871, 9.848, 6.802], [0.733, 2.512, 12.054], [7.702, 5.45, 6.753], [4.106, 0.073, 9.666], [4.17, 6.861, 11.219], [0.809, 6.188, 10.977], [1.206, 2.896, 15.196], [3.759, 0.197, 14.443], [6.401, 6.896, 15.402], [6.388, 6.367, 6.554], [5.524, 10.048, 10.236], [8.786, 3.986, 9.147], [4.925, 8.612, 6.632], [10.274, 4.396, 9.437], [4.45, 1.598, 9.123], [5.206, 7.167, 7.315], [6.824, 4.309, 14.947], [5.641, 7.363, 8.88], [8.546, 9.056, 5.714], [8.141, 2.367, 11.557], [4.771, 2.083, 7.61], [7.656, 3.997, 6.019], [1.15, 4.89, 10.129], [1.164, 9.407, 5.876], [3.706, 4.853, 8.21], [9.131, 0.048, 6.117], [4.786, 4.978, 9.468], [3.899, 6.18, 7.275], [7.876, 3.422, 10.339], [9.299, 10.493, 7.747], [4.888, 1.228, 13.93], [1.872, 8.927, 14.782], [2.388, 6.479, 13.228], [9.624, 7.906, 7.833], [6.483, -0.161, 11.543], [10.289, 7.634, 13.618], [7.508, 5.821, 14.976], [4.768, 5.58, 13.449], [0.422, 7.996, 5.468], [2.892, 10.38, 10.693], [6.628, 6.055, 10.996], [5.321, 6.429, 10.152], [3.931, 3.467, 7.378], [6.352, 2.299, 7.478], [4.395, 0.877, 6.567], [0.125, 0.099, 5.41], [2.744, 9.601, 5.617], [8.807, 5.672, 15.939], [1.295, 10.168, 10.953], [9.46, 7.758, 6.198], [1.187, 9.309, 12.275], [7.792, 2.586, 6.824], [8.871, 6.288, 5.978], [7.112, 2.841, 12.665], [5.525, 0.627, 12.564], [9.62, 2.742, 12.1], [8.246, 1.367, 5.835], [3.504, 9.116, 14.716], [8.867, 2.793, 8.036], [5.98, 1.52, 15.058], [2.251, 5.004, 8.909], [7.91, 5.144, 8.359], [0.582, 9.056, 13.763], [3.472, 9.816, 8.39], [0.267, 9.52, 9.833], [4.765, 0.09, 20.293], [7.029, 8.957, 12.131], [1.962, 9.019, 24.418], [0.91, 8.749, 19.885], [0.856, 6.459, 17.735], [6.117, 5.235, 17.456], [7.912, 1.93, 16.969], [7.205, 5.521, 24.421], [7.773, 9.27, 17.151], [3.59, 7.285, 18.73], [2.277, 7.269, 22.602], [10.02, 9.024, 24.369], [10.016, 5.528, 24.376], [8.829, 2.244, 20.684], [0.858, 1.982, 20.27], [6.057, 0.272, 23.99], [4.807, 3.779, 22.408], [8.649, 5.525, 22.899], [6.541, 3.488, 19.428], [5.146, 7.058, 16.939], [4.807, 0.272, 22.404], [7.533, 3.774, 22.606], [7.369, 5.533, 18.986], [7.532, 0.273, 22.605], [6.055, 5.678, 20.488], [4.763, 5.531, 24.367], [3.597, -0.103, 18.647], [3.571, 5.82, 16.654], [6.061, 3.773, 23.993], [7.591, 9.066, 19.068], [7.531, 7.273, 22.608], [4.843, 3.925, 20.315], [2.28, 0.272, 22.601], [10.059, 0.273, 22.415], [10.019, 2.023, 24.37], [7.206, 9.023, 24.421], [2.278, 3.775, 22.596], [3.395, 9.021, 22.885], [4.764, 9.024, 24.358], [10.447, 0.124, 20.201], [4.89, 7.394, 20.336], [0.814, 0.271, 23.996], [10.058, 3.775, 22.416], [6.057, 7.272, 23.994], [3.96, 2.022, 20.63], [0.815, 3.772, 23.997], [8.694, 7.198, 18.911], [0.812, 7.27, 24.0], [8.883, 5.435, 20.791], [1.961, 5.518, 24.42], [6.18, 7.492, 18.636], [1.962, 2.025, 24.413], [8.993, 9.006, 20.777], [6.372, 0.612, 19.203], [7.739, 2.0, 18.934], [3.398, 5.523, 22.888], [8.647, 9.023, 22.898], [4.764, 2.024, 24.358], [10.272, 3.798, 20.241], [7.206, 2.023, 24.417], [6.112, 9.015, 20.562], [10.421, 2.283, 15.946], [8.649, 2.023, 22.896], [10.125, 7.177, 20.324], [3.396, 2.024, 22.883], [0.823, 0.21, 18.202], [8.014, 6.057, 13.43], [10.06, 7.27, 22.415], [3.538, 5.535, 20.684], [2.45, 5.526, 18.779], [10.341, 4.957, 17.016], [4.806, 7.271, 22.406], [2.178, 8.913, 18.018], [4.281, 2.684, 13.56], [3.597, 8.976, 20.847], [1.062, 3.929, 18.372], [0.818, 1.182, 11.184], [9.516, 0.0, 16.538], [2.386, 1.954, 18.399], [4.191, 8.277, 13.496], [5.297, 3.978, 12.021], [9.016, 4.157, 18.528], [7.884, 2.466, 14.928], [8.244, 7.31, 11.819], [0.538, 5.732, 13.167], [10.068, 10.152, 14.286], [2.583, 2.57, 15.976], [3.755, 3.937, 18.598], [7.75, 0.841, 11.141], [0.93, 5.589, 20.285], [4.562, 3.999, 15.887], [8.931, 0.259, 18.961]]}, "run_times": ["melt and quench of 2 cells with the learned potential PET-MAD, 64 runs (164 atoms): 2,328 to 7,603 s each on 4 vCPUs (AMD EPYC, Intel Xeon).", "r²SCAN relaxation, 128 runs (164 atoms): 131 to 1,027 s each on 16 vCPUs (AMD EPYC, Intel Xeon).", "HSE06 single point, 4 runs (164 atoms): 417 to 1,067 s each on 16 vCPUs (AMD EPYC, Intel Xeon)."]}